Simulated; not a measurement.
{"film": "amorphous SiOₓ with x = 1.75", "guest": "Ga", "method": "Plane-wave PAW DFT in our DFT code, at Γ, in fixed periodic cells with one added atom of the guest. Many starts were proposed by a learned potential, and r²SCAN found every structure here, with a cutoff of 330 eV, coarse grids and a held total spin. Energies are single points at those structures, with a free spin and the program's search for lower electronic states, in r²SCAN, r²SCAN+rVV10 and PBEsol at 570 eV, and in HSE06 and DD-PBE0 at 510 eV. (The cutoffs are smooth, and the program's warnings quote their upper ends, 10% higher.) Another method may prefer another site, spin or path than r²SCAN's. DD-PBE0 is PBE0 with 1/ε∞ of exact exchange, here 0.43. A full shell with a wide gap was tested for a magnetic state only in r²SCAN. There is no spin–orbit coupling, and no thermal or zero-point term. A cell's highest filled and lowest empty Kohn–Sham levels are given where they lie at the guest, shifted for its images, which can put them outside the gap.", "cells": "The film is modelled by 5 periodic cells, with no surface, which were chosen from 12 for a low energy and a wide gap. Each was built from chosen groups, with no dangling bond, by Wooten, Winer and Weaire's bond switching on our own rough springs, at a chosen 2.2 g/cm³, so its chemistry is assumed, and a deposited film has more defects. The learned potential PET-MAD-S 1.6 then relaxed each, with or without a brief anneal, and kept whichever of 30 or more local disturbances lowered it, and r²SCAN+rVV10 relaxed it to zero stress. This record uses 2 of them.", "check_against_measurements": "We found no measured energy of solution or charge level to check these against. Ten ions' bonds in silica, two silicate glasses and As₂Se₃ were a mean of 3.7% from those in X-ray absorption, and mostly too long, which missed our mark of 3%. The measured ions have compensating charges nearby, which these lack, and six are in a glass of another composition.", "known_errors": "Cells scatter by a median 0.14 eV, and in 10 trials another seed's first search moved the stablest energy by a mean of 0.15 eV (each about 6% of a typical one), and at worst by 0.65 eV. In cells four times as large, 9 energies at charge +1 moved by a mean of 0.02 eV (about 1%), 16 at +2 by 0.10 eV (2%), and 10 at higher charges by 0.25 eV (5%), and at worst by 0.53 eV. About a tenth of charged sites have a potential that is centred away from the guest, and can be further off. VASP's r²SCAN, at the same structures, differed from 21 energies of solution by a mean of 0.04 eV (1.5%). A search twice as hard found a site over 0.1 eV lower for 16 of 81 charges, and ended that much higher for 3. Real films have rarer and deeper sites, and other defects, than a few small cells do, and their density may differ.", "film_alone": {"atoms_in_a_cell": {"Si": 40, "O": 70}, "density_g_per_cm3": 2.28, "r²SCAN_permittivity_at_Γ_as_a_median_of_three_cells": {"static": 4.16, "optical": 2.35}, "gap_at_Γ_eV": {"r²SCAN": 4.88, "r²SCAN+rVV10": 4.83, "PBEsol": 4.38, "HSE06": 5.78, "DD-PBE0": 8.06}}, "definitions": "An energy of solution is that of moving one atom from its own crystal (orthorhombic (α) Ga, relaxed in each semilocal method on a dense mesh), or from the vacuum, to the lowest site found in a cell. Any electrons go to or from the middle of that method's gap. A real contact sets another Fermi level, and each eV higher adds the charge × 1 eV, so a negative energy needn't mean that the metal dissolves. A charge is the whole cell's, and needn't be the guest's oxidation state. Its images are corrected by Kumagai and Oba's scheme. Charges from 0 to +3 were tried. A learned potential relaxed over 100 starts in a cell, in its voids and its bonds, and at each charge r²SCAN relaxed the lowest few and some others. The guest replaces no atom, so a slow reaction with the film could end lower. A charge has values only if r²SCAN leaves no loose electron, hole or spin in the film in at least half of the cells, though the film's own bonds may take up or give a pair of electrons. A level under 0 or over the gap lies in a band. Two of the film's atoms count as bonded up to 0.33 Å over their covalent radii's sum, unless both are Si, Ge, B or P and they share two or more N, O or C neighbours. A bond is listed as broken or made only if their distance also changes by over 0.5 Å, and a metal's contacts with metals, Si or Ge aren't listed.", "stablest_charge_at_mid-gap": {"r²SCAN": "+1", "r²SCAN+rVV10": "+1", "PBEsol": "+1", "HSE06": "+1", "DD-PBE0": "+1"}, "its_mean_energy_of_solution_eV": {"from_its_crystal": {"r²SCAN": 1.74, "r²SCAN+rVV10": 1.65, "PBEsol": 1.67}, "from_the_free_atom": {"r²SCAN": -1.1, "r²SCAN+rVV10": -1.38, "PBEsol": -1.39, "HSE06": -1.07, "DD-PBE0": -1.11}}, "references'_moments_μB": {"the_free_atom": 1.0}, "mean_charge_levels_over_the_valence_edge_eV": {"r²SCAN": {"+3/+1": -0.13, "+1/0": 2.92}, "r²SCAN+rVV10": {"+3/+1": -0.13, "+1/0": 2.89}, "PBEsol": {"+3/+1": -0.24, "+1/0": 2.76}, "HSE06": {"+3/+1": 0.45, "+1/0": 3.63}, "DD-PBE0": {"+3/+1": 1.68, "+1/0": 4.89}}, "methods_agree_on": {"the_stablest_charge": true, "the_sign_from_its_crystal": true, "the_sign_from_the_free_atom": true}, "by_charge": {"0": {"mean_from_its_crystal_eV": {"r²SCAN": 2.22, "r²SCAN+rVV10": 2.12, "PBEsol": 2.25}, "mean_from_the_free_atom_eV": {"r²SCAN": -0.62, "r²SCAN+rVV10": -0.91, "PBEsol": -0.82, "HSE06": -0.33, "DD-PBE0": -0.26}, "r²SCAN_lowest_sites": {"cell 1": {"from_its_crystal_eV": 2.32, "the_same_in_VASP_6.6.1_eV": 2.32, "film's_bonds_changed": "none", "neighbours_Å": "O 2.46", "cell's_moment_μB": 1.0, "guest's_Hirshfeld_moment_μB": 0.47, "highest_filled_level": {"over_the_film's_valence_edge_eV": 3.01, "share_on_the_guest": 0.48}, "atoms_within_3.6_Å_of_the_guest_xyz": "O 1.31 -0.06 2.08; Si -0.29 2.71 1.30; O -1.71 -1.47 2.14; O -0.06 3.21 -0.26; Si 1.16 1.47 2.66; Si 1.41 -1.63 2.55; O -1.82 2.22 1.72; O 3.38 -0.47 -0.27; O 2.54 1.35 -1.91; Si -0.62 -2.69 2.11; O -2.53 -2.34 -0.57"}, "cell 2": {"from_its_crystal_eV": 2.11, "film's_bonds_changed": "none", "neighbours_Å": "O 2.31", "cell's_moment_μB": 1.0, "guest's_Hirshfeld_moment_μB": 0.38, "atoms_within_3.6_Å_of_the_guest_xyz": "O -2.00 0.56 -1.01; Si -2.29 1.70 0.25; O 0.51 2.85 -0.42; O 0.45 -1.62 2.43; O 2.47 0.00 1.81; Si -0.56 3.12 0.78; Si -2.48 -0.20 -2.39; O 2.87 1.96 -0.06; O 2.02 -2.82 -0.87"}}}, "+1": {"mean_from_its_crystal_eV": {"r²SCAN": 1.74, "r²SCAN+rVV10": 1.65, "PBEsol": 1.67}, "mean_from_the_free_atom_eV": {"r²SCAN": -1.1, "r²SCAN+rVV10": -1.38, "PBEsol": -1.39, "HSE06": -1.07, "DD-PBE0": -1.11}, "r²SCAN_lowest_sites": {"cell 1": {"from_its_crystal_eV": 1.88, "the_same_in_VASP_6.6.1_eV": 1.87, "charge_correction_in_that_eV": 0.41, "film's_bonds_changed": "none", "neighbours_Å": "none (the nearest is O at 2.51)", "cell's_moment_μB": 0, "lowest_empty_level": {"over_the_film's_valence_edge_eV": 3.26, "share_on_the_guest": 0.6}, "atoms_within_3.6_Å_of_the_guest_xyz": "O 1.73 0.39 -1.77; O 0.49 -1.72 -1.93; O 0.94 -2.03 1.60; O 2.65 0.85 0.63; O -1.61 -2.22 1.66; Si 3.01 1.05 -0.97; Si 1.46 -0.79 -2.89; O -0.18 3.34 -0.38; Si -0.28 -3.10 1.39; O -0.22 -3.54 -0.16"}, "cell 2": {"from_its_crystal_eV": 1.61, "charge_correction_in_that_eV": 0.4, "film's_bonds_changed": "none", "neighbours_Å": "O 2.41, O 2.47", "cell's_moment_μB": 0, "lowest_empty_level": {"over_the_film's_valence_edge_eV": 3.28, "share_on_the_guest": 0.6}, "atoms_within_3.6_Å_of_the_guest_xyz": "O 1.68 -1.73 -0.06; O 1.94 0.23 -1.51; O -1.11 0.38 -2.72; O 1.15 1.66 2.29; Si 2.67 -1.21 -1.25; O 0.47 3.28 0.18; O -3.14 -0.21 -1.09; O -1.22 2.49 2.02; O 0.19 -3.11 1.50; Si 0.30 2.98 1.77; Si -2.39 -0.62 -2.48; Si 1.42 -3.26 0.48"}}}, "+3": {"mean_from_its_crystal_eV": {"r²SCAN": 6.89, "r²SCAN+rVV10": 6.74, "PBEsol": 6.52}, "mean_from_the_free_atom_eV": {"r²SCAN": 4.06, "r²SCAN+rVV10": 3.71, "PBEsol": 3.46, "HSE06": 3.81, "DD-PBE0": 3.58}, "r²SCAN_lowest_sites": {"cell 1": {"from_its_crystal_eV": 7.5, "the_same_in_VASP_6.6.1_eV": 7.54, "charge_correction_in_that_eV": 2.91, "film's_bonds_changed": {"broken": {"Si–Si": 1}, "made": {"Si–O": 2}}, "neighbours_Å": "none (the nearest is O at 2.53)", "cell's_moment_μB": 0, "lowest_empty_level": {"over_the_film's_valence_edge_eV": 1.81, "share_on_the_guest": 0.66}, "atoms_within_3.6_Å_of_the_guest_xyz": "O -1.05 -0.35 2.28; O -0.27 -2.52 -1.19; O -1.53 2.27 -1.00; O 0.92 2.86 -0.07; O 1.31 0.60 2.67; O -1.24 -0.75 -2.80; O 1.45 -1.12 -2.60; Si -0.04 -1.83 -2.65; Si -0.18 0.64 3.30; Si -0.18 3.16 -1.25; O -2.56 -2.09 1.07"}, "cell 2": {"from_its_crystal_eV": 6.29, "charge_correction_in_that_eV": 2.6, "film's_bonds_changed": {"broken": {"Si–Si": 1}, "made": {"Si–O": 2}}, "neighbours_Å": "O 2.37, O 2.46", "cell's_moment_μB": 0, "lowest_empty_level": {"over_the_film's_valence_edge_eV": 1.94, "share_on_the_guest": 0.61}, "atoms_within_3.6_Å_of_the_guest_xyz": "O 1.93 -0.91 -1.02; O 0.54 -2.37 0.40; O 1.67 2.38 1.10; Si 1.84 -2.48 -0.58; O 1.23 0.52 3.06; O -2.57 0.56 -2.12; O -3.42 0.97 0.38"}}}}, "charges_with_no_value": {"+2": "In r²SCAN a hole lies in the film, or in a new bond between its anions, in most or all of the cells."}, "run_times": ["relaxations with a learned potential, and not DFT, 16 runs (111 atoms): 5 to 21 s each on one shared H100.", "relaxations at each charge, in r²SCAN at the searches' cutoff, in our DFT code, 2 runs (111 atoms): 1,162 to 5,159 s each on 8 vCPUs (AMD EPYC, Intel Xeon).", "single points in r²SCAN, then r²SCAN+rVV10, then PBEsol, with the search for lower states, in our DFT code, 8 runs (110 to 111 atoms): 52 to 237 s each on 8 vCPUs (AMD EPYC, AMD EPYC 9755, Intel Xeon).", "single points in HSE06, then DD-PBE0, with the search for lower states, in our DFT code, 2 runs (110 atoms): 16 to 18 s each on one H200.", "single points in HSE06, then DD-PBE0, with the search for lower states, in our DFT code, 6 runs (111 atoms): 14 to 26 s each on one H100.", "relaxations of the film with the guest taken out, in r²SCAN at the searches' cutoff, in our DFT code, 2 runs (110 atoms): 220 to 274 s each on 4 vCPUs (AMD EPYC 9755).", "single points in r²SCAN, with the search for lower states, in our DFT code, 2 runs (110 atoms): 64 to 89 s each on 8 vCPUs (AMD EPYC 9755, Intel Xeon).", "the free atom in r²SCAN, in our DFT code (1 atoms): 166 s on 8 vCPUs (AMD EPYC).", "the free atom in r²SCAN+rVV10, in our DFT code (1 atoms): 173 s on 8 vCPUs (AMD EPYC).", "the free atom in PBEsol, in our DFT code (1 atoms): 154 s on 8 vCPUs (AMD EPYC).", "the free atom in HSE06, in our DFT code (1 atoms): 164 s on 8 vCPUs (AMD EPYC).", "the free atom in DD-PBE0, in our DFT code (1 atoms): 443 s on 8 vCPUs (AMD EPYC).", "the guest's own crystal, relaxed in r²SCAN, in our DFT code (4 atoms): 36 s on 8 vCPUs (AMD EPYC).", "the guest's own crystal, relaxed in r²SCAN+rVV10, in our DFT code (4 atoms): 31 s on 8 vCPUs (AMD EPYC).", "the guest's own crystal, relaxed in PBEsol, in our DFT code (4 atoms): 22 s on 8 vCPUs (AMD EPYC)."]}